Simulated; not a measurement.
{"fragment": "Al(C2H5)3", "formula": "AlC6H15", "covered_by": "iPr-dad*, 2 in the cell, or 1.2 a nm²", "abbreviations": {"iPr-dad": "1,4-diisopropyl-1,4-diazabutadiene, C8H16N2"}, "face": "NiAl(110)", "about": "Part of a network of reactions for the thermal atomic layer deposition of NiAl on itself. The slab was cut from the crystal at rev-vdW-DF2's lattice (a = 2.881 Å), and is 6.2 Å thick, with its lowest 50% of atoms held and Al and Ni outermost. In rev-vdW-DF2 it had the lowest surface energy of 8 endings of 5 low-index faces that aren't polar, each in its smallest cell, at chemical potentials midway between those of the film's equilibria with its two neighbouring solids. In rev-vdW-DF2's tests of this slab with Cl, CO and an adatom, a finer k-mesh than the energies' moved an energy of adsorption by up to 0.02 eV (1.2%), a wider cell (where the site was the same) by 0.01 eV (1.1%), and more held layers by 0.04 eV (2.9%), where the percentages are of those energies' mean size.", "method": "Plane-wave PAW DFT in our DFT code. rev-vdW-DF2 made the structures and vibrations, from starts that learned potentials proposed, and r²SCAN+rVV10, optB88-vdW and RPBE are single points on those structures. optB88-vdW is close kin to rev-vdW-DF2, so their agreement shows little. RPBE has no dispersion, so it binds large fragments too weakly, to the slab and to each other. A star marks what is adsorbed. Energies are electronic, with no zero-point energy unless they say so. PET-MAD ran with D3 dispersion. The slab is Al56Ni56, with its lowest 56 atoms held, in a cell of 1.64 nm² by 27.5 Å, with a dipole correction. Its k-mesh is 2×2 shifted for structures and 3×3 for energies, which are extrapolated from a Gaussian smearing of 0.2 eV. Each energy had a search for lower electronic states. rev-vdW-DF2's also tested for a magnet, and the other methods have spin only where it found one. In a bond or a structure the slab's atoms are marked (s) and the layer's (l), and z is from the slab's highest atom under the layer alone. Atoms count as bonded within 1.22 times the sum of their covalent radii plus 0.1 Å, and hollows of different stacking aren't told apart. Wavenumbers are with the slab held still, so by the reduced mass the stretch of a bond to one of its atoms is too low, by up to about half where that atom is much the lighter. The layer is held still too, so the stretch of a heavy atom's bond to one of its light atoms can be several times too low. The layer's copies are spectators, and whatever the equation names is added to them. Every structure has that same count, which stay whole on the slab but are arranged anew, and its energy is taken against the layer alone, as its own search arranged it, which needn't be the lowest way. What is added can squeeze the spectators into the rest of a small cell, which can cost more than on a wide face at this coverage. Only a metal atom that is added, bare or in a complex, may bond to spectators, and not if one of its ligands is their like. Any other bond to one counts as another species, and so as another step. Whether such a layer would form, or last at a process's temperature, isn't tested here.", "the_layer_alone_in_rev-vdW-DF2": {"copies_by_their_bonds": {"C to 1 Ni; N to 1 Al; N to 1 Al and 1 Ni": 2}}, "known_errors": ["Against 9 binding energies of H, O and small molecules on Ru, Rh and Ir, derived from measurements, the mean absolute error was 0.33 eV (29% of the mean size) in rev-vdW-DF2, 0.49 (43%) in r²SCAN+rVV10, 0.33 (29%) in optB88-vdW and 0.29 (25%) in RPBE. In rev-vdW-DF2, all of them were too strong. RPBE's error is mostly that of NH₃ and two alkanes, which it binds too weakly or not at all. In rev-vdW-DF2, 7 differences between them of over 0.2 eV (0.61 on average) were 25% off, and 100% had the right sign. So rev-vdW-DF2 missed our pass mark (0.2 eV and 25%, with differences under 50% off and 85% right in sign). Trends between faces are barely tested. No measured case had a halogen, a precursor or a large ligand, or was on Mo or a compound.", "In all 26 whole reactions that were checked against tabulated enthalpies (of metal halides, carbonyls and RuO₄), all four methods put the way from the gaseous precursor to the film too far uphill, by a mean 1.6 to 1.9 eV a molecule (47% to 57% of the mean size). Their spread doesn't show this error, and how it's shared among the steps is unknown.", "That check is of clean faces. Among spectators only two values were checked, water's binding among O on Ru and CO's barrier to burning among O on Rh (with 0.44 of a layer, against the measured 0.5), and the mean absolute error was 0.18 eV (20% of the mean size) in rev-vdW-DF2, 0.33 (37%) in r²SCAN+rVV10, 0.18 (21%) in optB88-vdW and 0.27 (30%) in RPBE. These are too few for a pass.", "A lower arrangement may exist. A fragment that is no step's reactant has seldom had such a start.", "Of 161 random states and tops on covered faces, a search twice as long from another seed found one lower by over 0.1 eV for 29 (18%), by 1.12 eV at most, and only a higher one for 25. It found one for 1 of the 2 that had none.", "In 14 random cases with no spin in the narrower cells, VASP's r²SCAN+rVV10 gave the saddles' heights over their two ends within 0.008 eV of this program's on average (1.0% of their mean size), and 0.04 eV at worst."], "search": "The learned potential PET-MAD relaxed 56 starts, and then 32 changes to the lowest. The starts brought the free molecule down onto the layer or into a hole in it, or took its poses from the clean face, so a lower form may lie behind a barrier. Another learned potential relaxed the lowest again. DFT relaxed 5 of the proposed structures.", "reaction": "Al(C2H5)3(g) → Al(C2H5)3*", "its_energy_eV": {"covered": {"rev-vdW-DF2": -1.2, "r²SCAN+rVV10": -1.47, "optB88-vdW": -1.34, "RPBE": 1.14, "range": "2.61 eV, 203% of their mean size (0.27 eV without RPBE)", "signs": "differ, but only by RPBE's"}, "clean": {"rev-vdW-DF2": -1.2, "r²SCAN+rVV10": -1.37, "optB88-vdW": -1.25, "RPBE": 0.16}}, "rise_from_the_clean_face_eV": {"rev-vdW-DF2": 0.0, "r²SCAN+rVV10": -0.1, "optB88-vdW": -0.09, "RPBE": 0.98, "range": "1.08 eV, 369% of their mean size (0.10 eV without RPBE)", "signs": "differ, but only by RPBE's"}, "entrance": "PET-MAD pressed the molecule through the layer onto the slab and lifted it off in several ways, and DFT relaxed only the highest point of the lowest one or two, with the height of its centre held and springs that keep its bonds from stretching far, which can raise it. A point whose layer then moved by over 0.8 Å is passed over, so the easiest way in may be lower. It lay 6.1 Å from the slab, and at -0.11 eV against the free molecule in rev-vdW-DF2. So no clear barrier over the gas was seen, but the potential may hide one further in. The layer moved by up to 0.5 Å in that relaxation, so a point further in may lie higher.", "in_rev-vdW-DF2": {"bonded": "Al to 1 Al and 1 Ni; C to 1 Al", "bonded_on_the_clean_face": "Al to 2 Al and 2 Ni; C to 1 Al", "bonds_to_the_slab_Å": {"Al1–Ni(s)": [2.54], "Al1–Al(s)": [2.71], "C16–Al(s)": [2.31]}, "own_bonds_Å": {"Al1–C2": 2.02, "C2–C5": 1.53, "Al1–C9": 2.01, "C9–C12": 1.53, "Al1–C16": 2.19, "C16–C19": 1.53}, "bader_charge_e": -0.21, "bader_charges_e": {"Al1": 2.11, "C2": -0.62, "C5": 0.03, "C9": -0.6, "C12": 0.02, "C16": -0.79, "C19": 0.02}, "work_function_eV": {"the_layer_alone": 3.62, "with_it": 3.73}, "wavenumbers_cm-1": "57 63 81 96 107 113 124 137 147 164 179 184 210 227 254 277 280 329 378 469 512 574 580 610 881 887 899 923 930 956 972 998 1003 1148 1152 1159 1197 1205 1217 1343 1353 1356 1366 1386 1389 1433 1433 1437 1438 1443 1449 2841 2877 2881 2891 2896 2897 2917 2926 2936 2940 2945 2945 2960 2975 3013", "to_the_nearest_spectators_Å": ["H4–H(l) 1.91", "H3–H(l) 2.32"], "structure_Å": "Al1 0.00 0.00 2.07; C2 0.50 1.77 2.91; H3 1.53 1.97 2.56; H4 -0.07 2.62 2.51; C5 0.45 1.77 4.44; H6 1.05 0.96 4.88; H7 0.83 2.71 4.88; H8 -0.58 1.64 4.82; C9 -1.27 -1.02 3.25; H10 -0.74 -1.09 4.23; H11 -1.40 -2.06 2.90; C12 -2.63 -0.37 3.46; H13 -2.54 0.69 3.75; H14 -3.23 -0.87 4.24; H15 -3.24 -0.41 2.53; C16 1.86 -1.10 2.40; H17 1.94 -0.33 3.19; H18 2.86 -1.02 1.94; C19 1.71 -2.49 3.02; H20 0.87 -2.54 3.73; H21 1.52 -3.25 2.25; H22 2.62 -2.79 3.57; Al(s) 1.53 -1.09 0.12; Ni(s) -0.76 -0.26 -0.34; H(l) -1.90 3.04 2.17; H(l) 3.65 2.89 2.37"}, "notes": ["Some of the clean face's values are from a cell of another width."], "run_times": ["a search for a fragment's layers with the learned potential PET-MAD (268 atoms): 5,467 s on 16 vCPUs (AMD EPYC).", "anneals by molecular dynamics, and relaxations with a learned potential, and not DFT (164 atoms): 91 s on one shared H100.", "relaxations with a learned potential, and not DFT, 2 runs (164 to 186 atoms): 1 to 2 s each on one shared H100.", "rev-vdW-DF2 relaxation of a slab in our DFT code, 9 runs (164 to 186 atoms): 249 to 819 s each on 16 vCPUs (AMD EPYC, Intel Xeon).", "rev-vdW-DF2 single point on a slab in our DFT code, with a search for lower electronic states, 7 runs (164 to 186 atoms): 57 to 2,049 s each on 16 vCPUs (AMD EPYC, Intel Xeon).", "a search for a fragment's poses with the learned potential PET-MAD (134 atoms): 1,502 s on 16 vCPUs (AMD EPYC).", "a search for a fragment's poses among spectators with the learned potential PET-MAD (186 atoms): 1,643 s on 16 vCPUs (AMD EPYC).", "r²SCAN+rVV10 single point on a slab in our DFT code, with a search for lower electronic states, 4 runs (164 to 186 atoms): 341 to 567 s each on 16 vCPUs (AMD EPYC, Intel Xeon).", "optB88-vdW single point on a slab in our DFT code, with a search for lower electronic states, 4 runs (164 to 186 atoms): 115 to 425 s each on 16 vCPUs (AMD EPYC, Intel Xeon).", "RPBE single point on a slab in our DFT code, with a search for lower electronic states, 4 runs (164 to 186 atoms): 72 to 300 s each on 16 vCPUs (AMD EPYC, Intel Xeon).", "rev-vdW-DF2 force constants of an adsorbate by finite differences in our DFT code, 4 runs (186 atoms): 1,304 to 1,896 s each on 16 vCPUs (AMD EPYC, Intel Xeon).", "rev-vdW-DF2 relaxation with a molecule's height held in our DFT code, with the learned potential PET-MAD choosing the steps, 2 runs (186 atoms): 334 to 687 s each on 16 vCPUs (AMD EPYC, Intel Xeon)."]}